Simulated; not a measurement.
{"formula": "Ba6PtAu2Zn", "space_group": "R3", "property": "orbital make-up of the electronic states", "method": {"name": "r²SCAN, with Löwdin's projections of the states", "program": "our DFT code", "known_error": "In our tests on 61 crystals, our DFT code and VASP agreed within 0.05 eV on a centre and 1 point on a share nine times in ten, but another choice of orbitals often changes a share by 10 to 60% of itself, and typically moves a centre by 0.1 eV, or by 0.3 for an early metal's d and 0.7 for a metal's p."}, "notes": ["Our DFT code projects the states on free atoms' orbitals, made orthogonal by Löwdin's method, and our own script averages over energy, so counts and shares are approximate.", "A shell's centre is the mean energy of the middle 80% of its filled states, over all its element's atoms, and its marks are the means around their 10% and 90% points. Its count includes its share of the bonds, so a formally empty shell has one too.", "In our tests against measurement (in arXiv:1505.05245 and arXiv:2007.11150), r²SCAN put the d states of Zn and Cd 1.6 to 3.2 eV too high.", "Energies are from the Fermi level, and states are counted down to −12 eV, or −17 for Ba 5p and Zn 3d. A shell may have gaps between its marks, so its centre is a mean and needn't be a level. Weight in a distant band can pull a mark far out, and the centre too.", "Densities of states are of both spins, and are converged to about 5%, except beside narrow peaks and in dips. Those at the Fermi level are averaged over about 0.1 eV, so beside a steep edge they take in its tail.", "The rest of the states lies in shells that aren't named, such as most elements' outer s, or in no orbital, as between the atoms. Most metals' empty p shells aren't projected on, so their neighbours' counts and shares take in part of that weight.", "The empty d shell of Ba is projected on for the shares, and not for the counts.", "The d shell of Ba is wide enough to take in part of the neighbours' states, so its weight at the Fermi level can be too high.", "These states are calculated without spin–orbit coupling, which would split Au 5d, Ba 5p and Pt 5d."], "structure": {"cell": {"a": 8.17, "c": 22.769}, "sites": [["Ba", "9b", 0.004, 0.3239, 0], ["Ba", "9b", 0.0109, 0.6972, 0.8396], ["Pt", "3a", 0, 0, 0.9237], ["Au", "3a", 0, 0, 0.2531], ["Au", "3a", 0, 0, 0.7445], ["Zn", "3a", 0, 0, 0.4246]], "relaxed_in": "r²SCAN", "starting_structure": "a calculated one from the Alexandria database"}, "values": {"filled_shells": {"Ba 5p": {"electrons_per_atom": 6.0, "centre_eV": -14.4, "lower_mark_eV": -14.6, "upper_mark_eV": -14.3}, "Pt 5d": {"electrons_per_atom": 9.5, "centre_eV": -2.99, "lower_mark_eV": -3.1, "upper_mark_eV": -2.9}, "Au 5d": {"electrons_per_atom": 9.9, "centre_eV": -4.77, "lower_mark_eV": -4.9, "upper_mark_eV": -4.7}, "Zn 3d": {"electrons_per_atom": 10.0, "centre_eV": -7.48, "lower_mark_eV": -7.5, "upper_mark_eV": -7.4}}, "states_at_the_fermi_level_per_eV_per_atom": 0.64, "mean_states_per_eV_per_atom_in_ranges_from_the_fermi_level": {"−1.5 to 0 eV": 0.53, "−0.3 to 0 eV": 0.6, "0 to 0.3 eV": 0.78, "0 to 1.5 eV": 1.25}, "shares_at_the_fermi_level_percent": {"Ba 5d": 63, "Pt 5d": 1, "Au 5d": 1, "the rest": 36}, "states_at_the_fermi_level_per_eV_per_atom_of_its_element": {"Ba 5d": 0.66, "Pt 5d": 0.051, "Au 5d": 0.019, "Zn 3d": 0.002}}, "ground_state": {"method": "r²SCAN", "program": "our DFT code", "energy_above_hull_meV_per_atom": 53, "magnetic_order": "none"}, "notes_on_the_results": {"notes": ["Within 1.5 eV of the Fermi level the density of states, per eV and atom and averaged over about 0.1 eV, is highest (1.72) at +0.75 eV. Unaveraged, it is under 0.002, as in a gap or a very light band, from about −2.83 to −1.28 eV."]}, "run_times": {"this_property": ["Our DFT code, r²SCAN single point with density of states, 2 runs (10 atoms, 6×6×6 k-mesh, 10×10×10 k-mesh for the density of states): 62 to 95 s each on 16 vCPUs (AMD EPYC).", "Of these, the runs added for the analysis of the shells (methods run: r²SCAN) used 25 vCPU-minutes.", "Of these, the runs added for the analysis of the Fermi level (methods run: r²SCAN) used 17 vCPU-minutes.", "A calculation may also rest on runs that weren't added for it."]}}